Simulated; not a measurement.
{"formula": "Ga2O3", "crystal": "β-Ga2O3", "space_group": "C2/m", "property": "how much a point defect lowers the lattice thermal conductivity", "of": {"defect": "Sr on Ga's site", "site": "4i (0.3412, 0, 0.1853)", "charge": -1, "unpaired_electrons": 0, "guest's_distance_from_that_site_in_r²SCAN_Å": 0.23, "masses_amu": {"Sr": 87.6, "Ga": 69.7}, "1e20_per_cm3_as_percent_of_the_atoms": 0.11}, "series": ["Defects on Ga's site in β-Ga2O3, at a charge of −1, as scatterers of heat", "Sr on Ga's site in β-Ga2O3, at each charge, as a scatterer of heat", "Sr on Ga's site in different crystals, at a charge of −1, as a scatterer of heat"], "method": {"programs": "VASP 6.6.1 for the forces, phono3py 4.13 for three-phonon scattering and the Boltzmann equation, FourPhonon 1.3 for four-phonon scattering, and our own scripts for the sum over the three lowest branches, isotope scattering (by Tamura's formula), relaxations, force constants and T-matrix", "steps": ["The defect's spin and starting structure were taken from a separate search of ours in VASP, among several structures. By that search's energies in r²SCAN, set against HSE06's band edges, this is its stable charge for Fermi levels from 1.34 to 4.2 eV above the valence-band top, in a gap of 4.2 eV.", "It was relaxed in r²SCAN in supercells of 90 and 160 sites, and from r²SCAN's structure in HSE06 and in PBEsol in 90, each at that method's own lattice constants, in a uniform background charge. Its distances and stretching constants are given for the large supercell in r²SCAN, and for the small one in the other two.", "In each of those, force constants were calculated for the guest and its first neighbours, and for any far-moved or spin-bearing atoms and their neighbours, by moves of ±0.02 Å, with symmetry used for equivalent atoms. In r²SCAN's small supercell that was done for the nearest 17 atoms, out to about the second neighbours, and every method takes the outer ones' part from there. HSE06 and PBEsol take the change from the small supercell to the large one from r²SCAN. Further out, to about 9 Å, the change in the force constants comes from the defect's strain and the pure crystal's third-order constants.", "Each phonon's rate of scattering is the T-matrix's, which holds to all orders for one defect in an endless crystal (after Mingo and others, 2010). It's averaged over the defect's orientations, multiplied by the concentration, and added to the phonon's other rates. A rate that is given for a frequency is a weighted mean over the phonons within about 12% of it, each scaled to it as the fourth power (or within about 20% and as the square, for the pure crystal's). So near a sharp resonance it can be far from the rate at that very frequency. Mass and bonds interfere, so their separate parts don't add up to the whole. A resonance here is a frequency at which one scattering channel's phase shift rises through an odd multiple of π/2, where that channel scatters as strongly as it can. It may be sharp or very broad, and is counted only if the shift goes on by at least 0.1π before it falls back. The shifts are found with the crystal's spectrum smoothed over about 0.2% of its highest frequency, so a resonance that needs a sharper feature of that spectrum, such as a flat band's edge, isn't counted. In 200 tests on coarser grids of frequencies and wavevectors, 96% gave the same result within 3%. In the others the lowest resonance moved by up to 60%, or was found on only one grid.", "The pure crystal was relaxed in each method, at 0 K and with no thermal expansion. HSE06's was relaxed in r²SCAN with the hybrid's change in the forces and stress added, as found in a supercell of 90 atoms.", "Its harmonic force constants come from moving each atom by ±0.02 Å, in r²SCAN in a supercell of 160 atoms. HSE06's and PBEsol's are those, plus the method's own difference from r²SCAN in 90 atoms. Each supercell has one k-point, away from Γ, and a cutoff of 420 eV. The dipoles' long-range part has VASP's Born charges in PBEsol, and the electronic permittivity in r²SCAN from our DFT code. It's multiplied by 1.05 in HSE06 and 0.91 in PBEsol, as fitted to their distant force constants.", "Its third- and fourth-order constants were fitted to the forces in small, randomly shaken supercells, in r²SCAN and in PBEsol. HSE06 has no fit of its own. It takes r²SCAN's, with the third order multiplied by 0.99, the ratio of the two methods' cubic forces in one shaken supercell.", "The conductivity is the lattice's alone, with three-phonon, four-phonon and natural isotope scattering, and is a mean over directions unless one is named. Relaxation times were summed over a mesh of 2,990 wavevectors, except in the three lowest branches, which our own script summed over 6,000 distinct ones that crowd towards Γ. There the three- and four-phonon rates are interpolated, with the three-phonon ones near Γ calculated on meshes two and four times as fine. For longer waves than were calculated, both are taken to fall as the square of the frequency. What the full solution of the Boltzmann equation adds to the relaxation times' result was taken from a mesh of 126 wavevectors, and the tunnelling between branches was added."], "known_error": "This method missed our pass mark against measurements at 300 K. For 11 impurities that give few free carriers, r²SCAN's added thermal resistivity is typically off by a factor of 1.6, either way, where the mark was 1.5. The worst three are off by 2.5 to 3, and the conductivity itself typically by 22%. Of 21 pairs of their samples that differ clearly, 15 are in the right order. A twelfth impurity gave no result. No oxide is in that check. It's much worse for dopants that give free carriers. For five in Si, 3C-SiC and GaN, the measured added resistivity is typically four times r²SCAN's, and can be far more, probably because the carriers' own scattering is left out. So these values aren't those of a crystal with that many free carriers. The change in the force constants is cut off beyond the nearest atoms, in every method alike. Against r²SCAN's own forces for a frozen sound wave, on ten dopants, that put the bonds' part of the scattering off by about 10% in the middle of the acoustic band, and by a typical factor of 1.5 (2.7 at worst) at the lowest frequencies tested, either way. Against published calculations of 12 defects, r²SCAN's added resistivity is within 40% for nine. For three shallow dopants it's about two to four times smaller than theirs, which we haven't explained."}, "results": {"r²SCAN": {"mean_conductivity_at_300_K_without_free_carriers_W_per_m_K": {"pure": 19.0, "1e17 per cm³": 19.0, "1e18 per cm³": 18.9, "1e19 per cm³": 18.2, "1e20 per cm³": 14.4, "1e21 per cm³": 7.87}, "defects_per_cm3_that_lower_it_by": {"a tenth": 2.6e+19, "half": 5.5e+20}, "with_1e20_defects_per_cm3": {"fall_at_300_K_percent": 24, "added_thermal_resistivity_at_300_K_m_K_per_kW": 17, "conductivity_at_300_K_with_part_of_the_scattering_W_per_m_K": {"the change of mass alone": 18.9, "the change of the bonds alone": 14.7}, "other_conductivities_W_per_m_K": {"along a, at 300 K": {"pure": 14.1, "with_defects": 10.8}, "along b, at 300 K": {"pure": 24.5, "with_defects": 18.5}, "across a and b, at 300 K": {"pure": 18.6, "with_defects": 13.9}, "at 200 K": {"pure": 32.5, "with_defects": 21.6}, "at 400 K": {"pure": 13.6, "with_defects": 11.0}, "at 600 K": {"pure": 8.71, "with_defects": 7.57}, "with boundaries that limit free paths to 20 nm, at 300 K": {"pure": 6.17, "with_defects": 5.19}, "with boundaries that limit free paths to 100 nm, at 300 K": {"pure": 10.2, "with_defects": 7.78}, "with boundaries that limit free paths to 1000 nm, at 300 K": {"pure": 15.0, "with_defects": 10.9}}, "below_which_half_of_the_heat_is_carried_by_relaxation_times_at_300_K": {"frequency_THz": {"pure": 2.3}, "free_path_nm": {"pure": 79}}, "mean_scattering_rates_of_phonons_at_300_K_per_ns": {"1 THz": {"by_the_defects": 0.77, "by_their_mass_alone": 0.0055, "by_their_bonds_alone": 0.69, "in_the_pure_crystal": 16}, "1.5 THz": {"by_the_defects": 7.2, "by_their_mass_alone": 0.03, "by_their_bonds_alone": 5.3, "in_the_pure_crystal": 36}, "2 THz": {"by_the_defects": 110, "by_their_mass_alone": 0.12, "by_their_bonds_alone": 65, "in_the_pure_crystal": 63}, "3 THz": {"by_the_defects": 78, "by_their_mass_alone": 0.77, "by_their_bonds_alone": 75, "in_the_pure_crystal": 130}, "4 THz": {"by_the_defects": 92, "by_their_mass_alone": 5.1, "by_their_bonds_alone": 91, "in_the_pure_crystal": 210}, "6 THz": {"by_the_defects": 74, "by_their_mass_alone": 4.1, "by_their_bonds_alone": 70, "in_the_pure_crystal": 320}}}, "lowest_resonance": {"frequency_THz": 2.0}, "the_guest's_neighbours": [{"to": "1 O", "distance_Å": 2.26, "stretching_constant_eV_per_Å2": 8.1}, {"to": "2 O", "distance_Å": 2.31, "stretching_constant_eV_per_Å2": 6.7}, {"to": "1 O", "distance_Å": 2.4, "stretching_constant_eV_per_Å2": 4.3}, {"to": "2 O", "distance_Å": 2.44, "stretching_constant_eV_per_Å2": 3.5}], "Ga's_neighbours_in_the_pure_crystal": [{"to": "3 O", "distance_Å": 1.95, "stretching_constant_eV_per_Å2": 6.1}, {"to": "1 O", "distance_Å": 2.01, "stretching_constant_eV_per_Å2": 3.3}, {"to": "2 O", "distance_Å": 2.08, "stretching_constant_eV_per_Å2": 1.2}], "principal_stiffnesses_against_moving_that_atom_alone_eV_per_Å2": {"Sr": [11.0, 16.3, 19.0], "Ga in the pure crystal": [13.7, 18.4, 19.8]}}, "HSE06": {"mean_conductivity_at_300_K_without_free_carriers_W_per_m_K": {"pure": 16.4, "1e17 per cm³": 16.4, "1e18 per cm³": 16.4, "1e19 per cm³": 15.8, "1e20 per cm³": 13.1, "1e21 per cm³": 7.58}, "defects_per_cm3_that_lower_it_by": {"a tenth": 3.5e+19, "half": 7.6e+20}, "with_1e20_defects_per_cm3": {"fall_at_300_K_percent": 20, "added_thermal_resistivity_at_300_K_m_K_per_kW": 16, "conductivity_at_300_K_with_part_of_the_scattering_W_per_m_K": {"the change of mass alone": 16.3, "the change of the bonds alone": 13.3}, "other_conductivities_W_per_m_K": {"along a, at 300 K": {"pure": 12.1, "with_defects": 9.82}, "along b, at 300 K": {"pure": 20.9, "with_defects": 16.6}, "across a and b, at 300 K": {"pure": 16.3, "with_defects": 12.8}, "at 200 K": {"pure": 27.7, "with_defects": 19.6}, "at 400 K": {"pure": 11.8, "with_defects": 9.94}, "at 600 K": {"pure": 7.61, "with_defects": 6.82}, "with boundaries that limit free paths to 20 nm, at 300 K": {"pure": 5.65, "with_defects": 4.87}, "with boundaries that limit free paths to 100 nm, at 300 K": {"pure": 9.04, "with_defects": 7.2}, "with boundaries that limit free paths to 1000 nm, at 300 K": {"pure": 13.1, "with_defects": 10.0}}, "below_which_half_of_the_heat_is_carried_by_relaxation_times_at_300_K": {"frequency_THz": {"pure": 2.2}, "free_path_nm": {"pure": 74}}, "mean_scattering_rates_of_phonons_at_300_K_per_ns": {"1 THz": {"by_the_defects": 0.58, "by_their_mass_alone": 0.0054, "by_their_bonds_alone": 0.53, "in_the_pure_crystal": 21}, "1.5 THz": {"by_the_defects": 4.8, "by_their_mass_alone": 0.03, "by_their_bonds_alone": 3.8, "in_the_pure_crystal": 47}, "2 THz": {"by_the_defects": 61, "by_their_mass_alone": 0.12, "by_their_bonds_alone": 31, "in_the_pure_crystal": 82}, "3 THz": {"by_the_defects": 72, "by_their_mass_alone": 0.86, "by_their_bonds_alone": 70, "in_the_pure_crystal": 160}, "4 THz": {"by_the_defects": 94, "by_their_mass_alone": 6.1, "by_their_bonds_alone": 92, "in_the_pure_crystal": 280}, "6 THz": {"by_the_defects": 74, "by_their_mass_alone": 4.3, "by_their_bonds_alone": 70, "in_the_pure_crystal": 380}}}, "lowest_resonance": {"frequency_THz": 2.2}, "the_guest's_neighbours": [{"to": "1 O", "distance_Å": 2.25, "stretching_constant_eV_per_Å2": 8.1}, {"to": "2 O", "distance_Å": 2.29, "stretching_constant_eV_per_Å2": 6.9}, {"to": "3 O", "distance_Å": 2.4, "stretching_constant_eV_per_Å2": 4.0}], "Ga's_neighbours_in_the_pure_crystal": [{"to": "2 O", "distance_Å": 1.94, "stretching_constant_eV_per_Å2": 5.8}, {"to": "1 O", "distance_Å": 1.94, "stretching_constant_eV_per_Å2": 5.4}, {"to": "1 O", "distance_Å": 2.01, "stretching_constant_eV_per_Å2": 3.1}, {"to": "2 O", "distance_Å": 2.08, "stretching_constant_eV_per_Å2": 0.8}], "principal_stiffnesses_against_moving_that_atom_alone_eV_per_Å2": {"Sr": [11.0, 16.1, 19.2], "Ga in the pure crystal": [13.3, 17.4, 19.4]}}, "PBEsol": {"mean_conductivity_at_300_K_without_free_carriers_W_per_m_K": {"pure": 17.2, "1e17 per cm³": 17.2, "1e18 per cm³": 17.1, "1e19 per cm³": 16.5, "1e20 per cm³": 13.2, "1e21 per cm³": 7.18}, "defects_per_cm3_that_lower_it_by": {"a tenth": 2.8e+19, "half": 5.7e+20}, "with_1e20_defects_per_cm3": {"fall_at_300_K_percent": 24, "added_thermal_resistivity_at_300_K_m_K_per_kW": 18, "conductivity_at_300_K_with_part_of_the_scattering_W_per_m_K": {"the change of mass alone": 17.1, "the change of the bonds alone": 13.4}, "other_conductivities_W_per_m_K": {"along a, at 300 K": {"pure": 12.5, "with_defects": 9.7}, "along b, at 300 K": {"pure": 22.4, "with_defects": 17.2}, "across a and b, at 300 K": {"pure": 16.8, "with_defects": 12.6}, "at 200 K": {"pure": 29.1, "with_defects": 19.5}, "at 400 K": {"pure": 12.3, "with_defects": 10.1}, "at 600 K": {"pure": 7.93, "with_defects": 6.93}, "with boundaries that limit free paths to 20 nm, at 300 K": {"pure": 5.83, "with_defects": 4.94}, "with boundaries that limit free paths to 100 nm, at 300 K": {"pure": 9.48, "with_defects": 7.31}, "with boundaries that limit free paths to 1000 nm, at 300 K": {"pure": 13.8, "with_defects": 10.1}}, "below_which_half_of_the_heat_is_carried_by_relaxation_times_at_300_K": {"frequency_THz": {"pure": 2.2}, "free_path_nm": {"pure": 72}}, "mean_scattering_rates_of_phonons_at_300_K_per_ns": {"1 THz": {"by_the_defects": 1.1, "by_their_mass_alone": 0.0063, "by_their_bonds_alone": 0.93, "in_the_pure_crystal": 18}, "1.5 THz": {"by_the_defects": 11, "by_their_mass_alone": 0.036, "by_their_bonds_alone": 7.6, "in_the_pure_crystal": 40}, "2 THz": {"by_the_defects": 110, "by_their_mass_alone": 0.15, "by_their_bonds_alone": 88, "in_the_pure_crystal": 70}, "3 THz": {"by_the_defects": 85, "by_their_mass_alone": 1.0, "by_their_bonds_alone": 78, "in_the_pure_crystal": 140}, "4 THz": {"by_the_defects": 83, "by_their_mass_alone": 4.9, "by_their_bonds_alone": 85, "in_the_pure_crystal": 230}, "6 THz": {"by_the_defects": 71, "by_their_mass_alone": 2.9, "by_their_bonds_alone": 67, "in_the_pure_crystal": 350}}}, "lowest_resonance": {"frequency_THz": 2.0}, "the_guest's_neighbours": [{"to": "1 O", "distance_Å": 2.25, "stretching_constant_eV_per_Å2": 7.9}, {"to": "2 O", "distance_Å": 2.3, "stretching_constant_eV_per_Å2": 6.5}, {"to": "3 O", "distance_Å": 2.41, "stretching_constant_eV_per_Å2": 3.8}], "Ga's_neighbours_in_the_pure_crystal": [{"to": "3 O", "distance_Å": 1.95, "stretching_constant_eV_per_Å2": 5.7}, {"to": "1 O", "distance_Å": 2.02, "stretching_constant_eV_per_Å2": 3.2}, {"to": "2 O", "distance_Å": 2.08, "stretching_constant_eV_per_Å2": 1.2}], "principal_stiffnesses_against_moving_that_atom_alone_eV_per_Å2": {"Sr": [10.5, 15.4, 18.0], "Ga in the pure crystal": [12.6, 16.7, 18.4]}}}, "agreement": "At 300 K, 1e20 of these defects per cm³ lower the mean conductivity by 24% in r²SCAN, 20% in HSE06 and 24% in PBEsol. So the methods agree closely on the added resistivity, whose largest value is 1.14 times the smallest. Beside that of the Ga that it replaces, the guest's mean stiffness is 11% lower in r²SCAN, 8% lower in HSE06 and 8% lower in PBEsol. In every method the change of the bonds alone scatters more than that of mass. The lowest resonance is at 2.0 THz in r²SCAN, 2.2 THz in HSE06 and 2.0 THz in PBEsol.", "structure": {"host": {"cell_in_Å": {"r²SCAN": {"a": 12.276, "b": 3.047, "c": 5.822, "β": 103.8}, "HSE06": {"a": 12.285, "b": 3.042, "c": 5.807, "β": 103.736}, "PBEsol": {"a": 12.273, "b": 3.049, "c": 5.811, "β": 103.733}}, "sites_in_r²SCAN": [["Ga", "4i", 0.0907, 0.0, 0.295], ["Ga", "4i", 0.3412, 0.0, 0.1853], ["O", "4i", 0.1647, 0.0, 0.6094], ["O", "4i", 0.1733, 0.0, 0.0629], ["O", "4i", 0.4963, 0.0, 0.7561]], "starting_structure": "a measured one from the Crystallography Open Database"}, "the_guest's_place_in_r²SCAN_as_fractions_of_the_cell": [0.35, 0.0, 0.225], "nearby_atoms_in_r²SCAN_in_Å_from_the_guest_with_x_along_a_and_y_in_the_plane_of_a_and_b": [["Sr", 0.0, 0.0, 0.0], ["O", 2.25, 0.0, 0.16], ["O", -0.61, -1.92, 1.13], ["O", -0.61, 1.92, 1.13], ["O", -2.16, 0.0, -1.05], ["O", 0.08, -1.74, -1.71], ["O", 0.08, 1.74, -1.71], ["O", 1.02, 0.0, 2.86], ["Ga", -0.05, 3.11, -0.23], ["Ga", -0.05, -3.11, -0.23], ["Ga", 0.06, -1.6, 2.78], ["Ga", 0.06, 1.6, 2.78], ["Ga", -1.8, -1.53, -2.32], ["Ga", -1.8, 1.53, -2.32], ["Ga", -3.34, 0.0, 0.37]]}, "notes": {"on all the methods": ["These values are for this defect alone, spread at random, with no clusters or precipitates. The higher concentrations may be far more than the crystal can dissolve.", "A charged defect comes with free carriers or with other defects that balance its charge, and their own scattering is left out, as is any heat that carriers conduct. For a shallow dopant, the free carriers can scatter more than the dopant does.", "The charge's pull on the ions is included only within the supercell. In 16 tests in r²SCAN, carrying it on to 11 Å by Coulomb's law typically raised the added resistivity by about 10% (from −4 to +21%), so it's probably a little low here, unless other charges screen that pull. The rates at the lowest frequencies typically rose by half, and at most nearly threefold, while some others fell. In 56 more tests it moved the lowest resonance by over 10% in about a tenth, and at most by a factor of two.", "Spin–orbit coupling is left out.", "In r²SCAN, the added resistivity at 1e20 per cm³ changes by 3.5% without the finest mesh of wavevectors, by relaxation times, and by under 0.1% if the second neighbours' own force constants come from the strain alone.", "One of the pure crystal's shear moduli can be found from its long waves in two ways, which elasticity requires to agree. As speeds of sound, they differ by 8% in r²SCAN, probably from errors in the supercell's most distant force constants. ", "The pure crystal's own force constants and scattering rates were calculated once beforehand, in 1,291 core-hours, which the runs below leave out.", "VASP prints its BRMIX warning once in a charged cell's first, rough run, since that starts from neutral atoms' density. That one is harmless."]}, "run_times": ["r²SCAN relaxation in VASP (90 atoms): 1,439 s on 16 vCPUs (AMD EPYC).", "r²SCAN force constants in VASP, 6 runs (90 atoms): 875 to 3,839 s each on 16 vCPUs (AMD EPYC, Intel Xeon).", "the change in the force constants, and the supercell's stability, 4 runs: 1 to 2 s each on 4 vCPUs (AMD EPYC, Intel Xeon).", "r²SCAN relaxation in VASP, 2 runs (160 atoms): 629 to 1,537 s each on 32 vCPUs (Intel Xeon).", "r²SCAN force constants in VASP, 8 runs (160 atoms): 1,592 to 4,418 s each on 32 vCPUs (AMD EPYC, Intel Xeon).", "the T-matrix, and the Boltzmann equation in phono3py, 3 runs: 144 to 165 s each on 16 vCPUs (AMD EPYC, Intel Xeon).", "the scattering's phase shifts, for any resonances, 3 runs: 67 to 79 s each on 16 vCPUs (AMD EPYC, Intel Xeon).", "HSE06 relaxation in VASP (90 atoms): 1,890 s on 32 vCPUs (Intel Xeon).", "HSE06 force constants in VASP, 8 runs (90 atoms): 2,841 to 5,941 s each on 32 vCPUs (AMD EPYC, Intel Xeon).", "PBEsol relaxation in VASP (90 atoms): 582 s on 16 vCPUs (Intel Xeon).", "PBEsol force constants in VASP, 2 runs (90 atoms): 747 to 3,931 s each on 16 vCPUs (AMD EPYC, Intel Xeon)."]}